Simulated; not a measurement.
{"formula": "AlVO4", "space_group": "P-1", "property": "elastic stiffness", "method": {"name": "r²SCAN, from the stresses under strains of about 1% with the atoms relaxed, at 0 K", "program": "dft", "known_error": "In our tests of r²SCAN on semiconductors and insulators without moments, the bulk modulus was typically 6% from the measured one (167 crystals), and the shear modulus 4%, mostly too high (57)."}, "notes": ["The constants are the independent ones, in Voigt's notation, with x along a and y in the plane of a and b.", "The first three moduli are a polycrystal's, as Hill's means of Reuss's and Voigt's bounds, and they give the sound speeds and the Debye temperature. The hydrostatic bulk modulus is a single crystal's, in the limit of zero pressure. The minimum conductivity is Cahill's estimate of what vibrations alone would carry in the same solid fully disordered, at high temperature, and isn't the crystal's.", "An elastically stable crystal can still have unstable vibrations.", "The remaining notes are on the crystal's structure and ground state.", "In our tests on thirteen oxides of pentavalent V, the gap in r²SCAN was from 13% narrower than the measured one to 30% wider, and more often wider."], "values": {"bulk_modulus_GPa": 122, "shear_modulus_GPa": 60.4, "young_modulus_GPa": 155, "poisson_ratio": 0.29, "elastically_stable": true, "elastic_constants_GPa": {"C11": 228, "C12": 87.4, "C13": 70.4, "C22": 224, "C23": 83.3, "C33": 182, "C44": 62.5, "C55": 53.2, "C66": 61.1, "C14": 4.2, "C15": 13.2, "C16": 13.4, "C24": -5.5, "C25": 2.9, "C26": 5.2, "C34": 6.7, "C35": 5.3, "C36": 5.6, "C45": 0.3, "C46": 1.2, "C56": -8.5}, "density_g_per_cm3": 3.33, "hydrostatic_bulk_modulus_GPa": 120, "bulk_modulus_bounds_GPa": [120, 124], "shear_modulus_bounds_GPa": [59.3, 61.5], "universal_anisotropy_index": 0.22, "bulk_over_shear_modulus": 2.02, "young_moduli_along_x_y_z_GPa": [179, 169, 142], "linear_compressibilities_along_x_y_z_per_TPa": [2.61, 2.15, 3.59], "longitudinal_sound_speed_km_per_s": 7.79, "transverse_sound_speed_km_per_s": 4.26, "mean_sound_speed_km_per_s": 4.75, "debye_temperature_K": 621, "minimum_lattice_thermal_conductivity_W_per_m_K": 1.8}, "structure": {"cell": {"a": 6.523, "b": 7.744, "c": 9.119, "alpha": 96.2, "beta": 107.21, "gamma": 101.43}, "sites": [["Al", "2i", 0.0372, 0.1926, 0.4924], ["Al", "2i", 0.251, 0.8004, 0.0918], ["Al", "2i", 0.4609, 0.383, 0.7102], ["V", "2i", 0.0029, 0.4963, 0.7553], ["V", "2i", 0.196, 0.1003, 0.8439], ["V", "2i", 0.4832, 0.1997, 0.3751], ["O", "2i", 0.0425, 0.2006, 0.9255], ["O", "2i", 0.0493, 0.0233, 0.6427], ["O", "2i", 0.0493, 0.349, 0.3521], ["O", "2i", 0.1553, 0.3685, 0.6741], ["O", "2i", 0.1594, 0.5977, 0.9319], ["O", "2i", 0.2486, 0.6354, 0.2365], ["O", "2i", 0.2528, 0.7971, 0.5326], ["O", "2i", 0.2578, 0.9351, 0.9343], ["O", "2i", 0.3546, 0.2267, 0.5239], ["O", "2i", 0.3583, 0.0093, 0.2461], ["O", "2i", 0.4563, 0.2428, 0.8612], ["O", "2i", 0.4778, 0.3818, 0.2851]], "relaxed_in": "r²SCAN", "starting_structure": "a calculated one from the Materials Project"}, "ground_state": {"method": "r²SCAN", "program": "dft", "energy_above_hull_meV_per_atom": 0, "magnetic_order": "none"}, "run_times": {"this_property": ["r²SCAN relaxation in a fixed cell for the elastic constants, 13 runs (36 atoms, 60 k-points): from 30 s (3 steps) to 4.7 min (7 steps) on 16 vCPUs, summing to 27 min."]}}